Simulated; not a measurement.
{"molecule": "Sc(MeCp)3", "what": "How tris(methylcyclopentadienyl)scandium ionises, takes up an electron and breaks into ions, in the gas", "formula": "C18H21Sc", "ligands": {"MeCp": "methylcyclopentadienyl"}, "about": "Each species is calculated as one molecule in vacuum, in its lowest form found. Molecules are chosen to fill series, and some have never been made.", "series": ["The ions of ScX3, in the gas", "The ions of Sc(MeCp)ₙ, in the gas", "Ions by the loss of X from ScX3, in the gas", "Ions by the loss of MeCp from Sc(MeCp)ₙ, in the gas"], "method": {"program": "PySCF 2.15.1, with density fitting. Our own code converges most of its orbitals, by direct minimisation, moves the atoms, and does some of its sums in a faster order.", "structures": "Relaxed in ωB97X-D3(BJ) and def2-TZVP (def2-SVP on C and H past 12 atoms), with core potentials beyond Kr, and with diffuse s and p functions for an anion. Differences of its forces gave the harmonic vibrations. Hirshfeld's charges and spins rest on spherical, spin-restricted Hartree–Fock atoms in their ground configurations, with fractional fillings.", "search": "A neutral's shapes, conformers and spins were searched with the learned potential OrbMol-v2, and then with DFT. Each ion was relaxed in its likely spins, first in def2-SVP, from the neutral's structure, from forms that the potential proposed and, with up to 8 atoms, from stretched and bent ones. It's the lowest form that any start reached, even if its bonds changed. Other isomers weren't searched for, and may lie lower. For Sc(MeCp)3⁻, a low form with other bonds that the search had passed over was then tried in ωB97M-V. Whatever its spin, such a further form is given only if, with the shared terms, it's over 0.05 eV below the first in ωB97M-V, and below it in another functional too.", "energies": "Differences of single points on those structures, with all electrons and scalar relativity (X2C), in x2c-TZVPPall with diffuse s, p and d functions (on H, x2c-TZVPall with a diffuse s). Each electronic state is the lowest found in ωB97X-D3(BJ), and the other methods start from it. Open shells are unrestricted, and so is a singlet where that was found to lower it. The main method is ωB97M-V, whose VV10 term is added after convergence, and B2GP-PLYP is a double hybrid. Each species has the spin that is lowest in ωB97M-V, unless all three other functionals put another lower. PBE0, and r²SCAN more so, tend to spread a hole or an extra electron too widely, which makes such ions too stable. An anion counts only if it holds its electron, in ωB97M-V and at its own structure, since the energy of one that doesn't depends on the basis.", "shared_terms": "Every method's value includes the same spin–orbit shift, from two-component X2C with Boettger's screening, in a split-valence basis, with 30% exact and 70% non-collinear Slater exchange, whose spin part is scaled where a transition metal's spin would otherwise change. In tests that scaling itself lowered a state by up to 0.14 eV (2% of an ionisation energy), and which states had it isn't recorded. The shift can also miss much of a degenerate level's lowering, which matters most in small radicals of heavy metals. Adiabatic values and thresholds are for 0 K, with the same unscaled zero-point energies. Vertical ones have none. An affinity is positive where the anion lies below the neutral.", "neutrals_whose_search_was_refined_in_PBE0-D3(BJ)_in_dft": ["Sc(MeCp)3", "Sc(MeCp)2", "MeCp"]}, "checks_against_measurements": ["On 24 measured vertical ionisation energies of transition metals' compounds (d⁰ and d¹⁰ halides and oxides, metallocenes and two carbonyls), ωB97M-V is off by a mean of 0.22 eV (2.3%), which passes the limit of 5% that was set beforehand, as do its trends. It had no case like this one, so this counts as unchecked.", "On 23 measured adiabatic ionisation energies of transition metals' compounds (small oxides, carbonyls, Cp compounds and three monofluorides), ωB97M-V is off by a mean of 0.22 eV (2.9%), which passes the limit of 5% that was set beforehand, as do its trends. It had no case like this one, so this counts as unchecked.", "On 36 measured adiabatic electron affinities of transition metals' compounds (mostly oxides and carbonyls, with only two halides), ωB97M-V is off by a mean of 0.20 eV (9.8%), which passes the limit of 12% that was set beforehand, as do its trends. It had no case like this one, so this counts as unchecked.", "On 14 measured vertical detachment energies (two thirds of them of metal halides' closed-shell anions), ωB97M-V is off by a mean of 0.13 eV (2.7%), but that is too few to judge. It gave no value for 1 more. Its mean signed error is -2.0%, and its largest is 0.22 eV. Its differences between related molecules are 17% off, and 5 of the 5 that are clearly not zero have the right sign. The other methods' mean errors are PBE0-D3(BJ) 11.1% on 14, r²SCAN-D4 15.0% on 14, B2GP-PLYP-D3(BJ) 5.4% on 14, CCSD(T) 1.2% on 14.", "On 16 measured thresholds of dissociative ionisation (of halomethanes, three hydrides and three carbonyls), ωB97M-V is off by a mean of 0.25 eV (2.1%), which passes the limit of 3% that was set beforehand, as do its trends. It had no case like this one, so this counts as unchecked.", "Vertical affinities and the other thresholds have no check of their own."], "check_of_the_search": "120 of these molecules, of up to 25 atoms, were drawn at random and calculated again from other starts, with twice the search. Of 63 main-group ones, 59 kept their ionisation energies and adiabatic affinity within 0.05 eV (about 0.5% of an ionisation energy), and in 1 a value changed by over 0.2 eV or only one search found the ion. Of 57 with a transition metal, 54 kept their ionisation energies and adiabatic affinity within 0.05 eV (about 0.5% of an ionisation energy), and in none a value changed by over 0.2 eV or only one search found the ion.", "check_in_a_second_code": "Psi4 1.11 repeated ωB97M-V's single points for 56 small molecules drawn at random, from its own first guess and with no search for the electronic state. Of 99 adiabatic ionisation energies and affinities, 88 agree within 0.02 eV (about 0.2% of an ionisation energy, or 1% of an affinity), and 9 differ by over 0.1 eV. In 8 of those Psi4's total energies are the higher, as they would be if it stopped in a higher state. The median difference is 0.3 meV. ", "doubts": ["Some of these results are doubtful; see the notes after them."], "ionisation": {"vertical_ionisation_energy": {"eV": {"ωB97M-V": 6.77, "PBE0-D3(BJ)": 6.45, "r²SCAN-D4": 6.32, "B2GP-PLYP-D3(BJ)": 6.54}, "agreement": "They agree on its sign, and span 0.45 eV (7% of ωB97M-V's).", "of_which_eV": {"spin–orbit": 0.0}}, "adiabatic_ionisation_energy": {"eV": {"ωB97M-V": 6.62, "PBE0-D3(BJ)": 6.32, "r²SCAN-D4": 6.23, "B2GP-PLYP-D3(BJ)": 6.41}, "agreement": "They agree on its sign, and span 0.39 eV (6% of ωB97M-V's).", "of_which_eV": {"zero-point": 0.01, "spin–orbit": 0.0}}, "the_ion's_relaxation_from_the_neutral's_structure_in_ωB97M-V_eV": -0.16, "the_orbital_that_is_emptied_in_ωB97M-V": {"percent_on": {"C 2p": 98}, "rms_radius_Å": 2.8, "without_that_electron_it_is_a": "doublet"}}, "attachment": {"vertical_electron_affinity": {"eV": {"ωB97M-V": 0.27, "PBE0-D3(BJ)": 0.24, "r²SCAN-D4": 0.3, "B2GP-PLYP-D3(BJ)": 0.08}, "agreement": "They agree on its sign, and span 0.22 eV (81% of ωB97M-V's).", "of_which_eV": {"spin–orbit": 0.0}}, "adiabatic_electron_affinity": {"eV": {"ωB97M-V": 0.57, "PBE0-D3(BJ)": 0.5, "r²SCAN-D4": 0.59, "B2GP-PLYP-D3(BJ)": 0.34}, "agreement": "They agree on its sign, and span 0.25 eV (44% of ωB97M-V's).", "of_which_eV": {"zero-point": 0.12, "spin–orbit": 0.0}}, "anion's_vertical_detachment_energy": {"eV": {"ωB97M-V": 0.59, "PBE0-D3(BJ)": 0.53, "r²SCAN-D4": 0.57, "B2GP-PLYP-D3(BJ)": 0.37}, "agreement": "They agree on its sign, and span 0.22 eV (37% of ωB97M-V's).", "of_which_eV": {"spin–orbit": 0.0}}, "the_ion's_relaxation_from_the_neutral's_structure_in_ωB97M-V_eV": -0.19, "the_extra_electron's_orbital_in_the_relaxed_anion_in_ωB97M-V": {"percent_on": {"Sc 3d": 65, "Sc 4s": 10, "C 2p": 10, "beyond the free atoms' filled and partly filled shells": 14}, "rms_radius_Å": 1.7, "without_that_electron_it_is_a": "singlet"}}, "breaking": {"a_threshold_is": "The least energy that an electron has to bring, for two parts at rest in their lowest forms. An ion can appear later than that, since no barrier or rate of breaking is calculated, and attachment happens only at the molecule's resonances, which aren't calculated either. A negative threshold means that the step gives out energy. To break a bond into neutrals or an ion pair, an electron usually has to excite the molecule first, which can take several eV more than the energy given. Only the breaks that are listed were calculated, and another, such as one within a ligand or the loss of H2 or HX, may need less.", "breaks": [{"parts": [{"species": "Sc(MeCp)2", "name": "bis(methylcyclopentadienyl)scandium", "spins": {"Sc(MeCp)2": "doublet", "Sc(MeCp)2⁺": "singlet"}, "in_ωB97M-V_eV": {"adiabatic ionisation energy": 4.99}, "notes": ["The lowest form found of Sc(MeCp)2⁻ doesn't hold its electron in ωB97M-V."]}, {"species": "MeCp", "name": "methylcyclopentadienyl radical", "spins": {"MeCp": "doublet", "MeCp⁺": "triplet", "MeCp⁻": "singlet"}, "in_ωB97M-V_eV": {"adiabatic ionisation energy": 8.0, "adiabatic electron affinity": 1.6}}], "thresholds": [{"bond dissociation energy at 0 K": "Sc(MeCp)3 → Sc(MeCp)2 + MeCp", "eV": {"ωB97M-V": 3.0, "PBE0-D3(BJ)": 2.89, "r²SCAN-D4": 2.88, "B2GP-PLYP-D3(BJ)": 3.31}, "agreement": "They agree on its sign, and span 0.43 eV (14% of ωB97M-V's).", "of_which_eV": {"zero-point": -0.21, "spin–orbit": 0.0}}, {"dissociative ionisation": "e⁻ + Sc(MeCp)3 → Sc(MeCp)2⁺ + MeCp + 2 e⁻", "eV": {"ωB97M-V": 7.99, "PBE0-D3(BJ)": 7.85, "r²SCAN-D4": 7.86, "B2GP-PLYP-D3(BJ)": 8.14}, "agreement": "They agree on its sign, and span 0.29 eV (4% of ωB97M-V's).", "of_which_eV": {"zero-point": -0.13, "spin–orbit": 0.0}, "dissociation_energy_of_Sc(MeCp)3⁺_into_these_in_ωB97M-V_eV": 1.37}, {"dissociative ionisation": "e⁻ + Sc(MeCp)3 → Sc(MeCp)2 + MeCp⁺ + 2 e⁻", "eV": {"ωB97M-V": 11.0, "PBE0-D3(BJ)": 10.79, "r²SCAN-D4": 10.72, "B2GP-PLYP-D3(BJ)": 11.19}, "agreement": "They agree on its sign, and span 0.47 eV (4% of ωB97M-V's).", "of_which_eV": {"zero-point": -0.18, "spin–orbit": 0.0}, "dissociation_energy_of_Sc(MeCp)3⁺_into_these_in_ωB97M-V_eV": 4.38}, {"dissociative attachment": "e⁻ + Sc(MeCp)3 → Sc(MeCp)2 + MeCp⁻", "eV": {"ωB97M-V": 1.39, "PBE0-D3(BJ)": 1.34, "r²SCAN-D4": 1.37, "B2GP-PLYP-D3(BJ)": 1.66}, "agreement": "They agree on its sign, and span 0.32 eV (23% of ωB97M-V's).", "of_which_eV": {"zero-point": -0.23, "spin–orbit": 0.0}, "dissociation_energy_of_Sc(MeCp)3⁻_into_these_in_ωB97M-V_eV": 1.96}, {"ion pair": "e⁻ + Sc(MeCp)3 → Sc(MeCp)2⁺ + MeCp⁻ + e⁻", "eV": {"ωB97M-V": 6.38, "PBE0-D3(BJ)": 6.3, "r²SCAN-D4": 6.35, "B2GP-PLYP-D3(BJ)": 6.49}, "agreement": "They agree on its sign, and span 0.19 eV (3% of ωB97M-V's).", "of_which_eV": {"zero-point": -0.15, "spin–orbit": 0.0}}]}], "notes": ["In ωB97M-V the lowest dissociative ionisation here is e⁻ + Sc(MeCp)3 → Sc(MeCp)2⁺ + MeCp + 2 e⁻, at 7.99 eV. It's the lowest in the other methods too."]}, "structures": [{"species": "Sc(MeCp)3", "spin": "singlet", "in_ωB97X-D3(BJ)": {"parts": [{"part": "Sc", "count": 1, "Hirshfeld_charge_e": 0.42}, {"part": "MeCp", "count": 3, "distances_Å": {"Sc–C": [2.504, 2.505, 2.55, 2.565, 2.625]}, "Hirshfeld_charge_e": -0.14}], "angles_degrees": {"MeCp–Sc–MeCp": [120]}, "zero_point_energy_eV": 9.22, "atoms_Å": "Sc 0.000 0.000 0.000; C -0.686 0.782 -2.278; C -1.367 1.664 -1.394; C -2.860 1.771 -1.238; C -0.385 2.476 -0.783; C 0.889 2.055 -1.221; C 0.701 1.023 -2.175; H -1.173 0.062 -2.934; H -3.296 2.397 -2.034; H -3.136 2.227 -0.275; H -3.343 0.783 -1.298; H -0.580 3.258 -0.052; H 1.847 2.479 -0.914; H 1.490 0.513 -2.726; C -1.023 1.356 1.840; C -1.317 0.012 2.202; C -2.692 -0.592 2.294; C -0.093 -0.597 2.556; C 0.954 0.326 2.344; C 0.372 1.552 1.929; H -1.766 2.102 1.563; H -3.350 -0.221 1.491; H -2.659 -1.690 2.226; H -3.173 -0.336 3.253; H 0.027 -1.629 2.883; H 2.017 0.145 2.511; H 0.912 2.474 1.720; C -0.325 -2.462 0.318; C -0.771 -2.227 -1.012; C -2.179 -2.412 -1.512; C 0.369 -1.897 -1.778; C 1.493 -1.850 -0.925; C 1.067 -2.234 0.373; H -0.962 -2.785 1.139; H -2.361 -1.839 -2.434; H -2.382 -3.472 -1.737; H -2.919 -2.091 -0.760; H 0.368 -1.661 -2.841; H 2.515 -1.608 -1.219; H 1.706 -2.332 1.249"}}, {"species": "Sc(MeCp)3⁺", "spin": "doublet", "⟨S²⟩_in_ωB97M-V": 0.77, "starts_relaxed": {"by the learned potential": 28, "by DFT": 3}, "in_ωB97X-D3(BJ)": {"parts": [{"part": "Sc", "count": 1, "Hirshfeld_charge_e": 0.39, "Hirshfeld_spin": -0.07}, {"part": "MeCp", "count": 3, "distances_Å": {"Sc–C": [2.499, 2.501, 2.503, 2.515, 2.532]}, "Hirshfeld_charge_e": 0.21, "Hirshfeld_spin": 0.36}], "angles_degrees": {"MeCp–Sc–MeCp": [120]}, "zero_point_energy_eV": 9.227, "atoms_Å": "Sc 0.000 0.000 0.000; C -0.676 0.768 -2.282; C -1.360 1.604 -1.379; C -2.852 1.721 -1.232; C -0.372 2.397 -0.725; C 0.918 2.000 -1.184; C 0.735 1.017 -2.166; H -1.151 0.102 -3.000; H -3.259 2.395 -2.003; H -3.136 2.134 -0.254; H -3.348 0.746 -1.355; H -0.576 3.224 -0.047; H 1.870 2.434 -0.874; H 1.520 0.555 -2.764; C -1.005 1.375 1.831; C -1.313 0.037 2.145; C -2.690 -0.557 2.252; C -0.079 -0.605 2.457; C 0.986 0.325 2.273; C 0.418 1.555 1.915; H -1.739 2.156 1.636; H -3.362 -0.167 1.472; H -2.669 -1.653 2.176; H -3.139 -0.304 3.226; H 0.023 -1.616 2.847; H 2.045 0.129 2.445; H 0.956 2.491 1.768; C -0.318 -2.457 0.330; C -0.776 -2.187 -0.974; C -2.176 -2.388 -1.484; C 0.365 -1.805 -1.738; C 1.508 -1.784 -0.886; C 1.098 -2.214 0.383; H -0.929 -2.858 1.137; H -2.368 -1.804 -2.395; H -2.341 -3.449 -1.733; H -2.926 -2.110 -0.728; H 0.374 -1.635 -2.813; H 2.528 -1.541 -1.188; H 1.745 -2.377 1.243"}}, {"species": "Sc(MeCp)3⁻", "spin": "doublet", "⟨S²⟩_in_ωB97M-V": 0.75, "starts_relaxed": {"by the learned potential": 28, "by DFT": 3}, "in_ωB97X-D3(BJ)": {"parts": [{"part": "Sc", "count": 1, "Hirshfeld_charge_e": 0.29, "Hirshfeld_spin": 0.74}, {"part": "MeCp", "count": 3, "distances_Å": {"Sc–C": [2.615, 2.617, 2.618, 2.619, 2.634]}, "Hirshfeld_charge_e": -0.43, "Hirshfeld_spin": 0.09}], "angles_degrees": {"MeCp–Sc–MeCp": [120]}, "zero_point_energy_eV": 9.105, "atoms_Å": "Sc 0.000 0.000 0.000; C -0.713 0.856 -2.368; C -1.368 1.706 -1.439; C -2.857 1.833 -1.253; C -0.361 2.480 -0.809; C 0.904 2.078 -1.304; C 0.680 1.082 -2.286; H -1.213 0.133 -3.013; H -3.290 2.611 -1.910; H -3.112 2.101 -0.215; H -3.366 0.883 -1.483; H -0.534 3.237 -0.045; H 1.873 2.476 -0.998; H 1.453 0.547 -2.839; C -1.023 1.414 1.949; C -1.331 0.063 2.255; C -2.712 -0.533 2.340; C -0.107 -0.577 2.571; C 0.951 0.353 2.412; C 0.375 1.594 2.043; H -1.754 2.171 1.660; H -3.405 -0.026 1.649; H -2.706 -1.603 2.075; H -3.135 -0.449 3.358; H 0.004 -1.622 2.857; H 2.013 0.155 2.565; H 0.924 2.510 1.820; C -0.371 -2.571 0.307; C -0.828 -2.272 -1.003; C -2.241 -2.414 -1.503; C 0.315 -1.928 -1.768; C 1.456 -1.963 -0.930; C 1.028 -2.381 0.355; H -1.011 -2.870 1.138; H -2.462 -1.687 -2.301; H -2.434 -3.423 -1.914; H -2.967 -2.241 -0.691; H 0.308 -1.649 -2.822; H 2.481 -1.731 -1.224; H 1.663 -2.484 1.236"}}], "notes_on_the_results": {"doubts": ["The methods disagree on the spin of MeCp⁺: the singlet is lower in ωB97M-V, by up to 0.04 eV. The relaxed MeCp⁺ is taken as the triplet in every method."]}, "run_times": ["ωB97X-D3(BJ) relaxations of a neutral species, with its vibrations, and its single points in four functionals and with spin–orbit coupling, and its ions at that structure, its Hartree–Fock orbitals and its dipole in small fields, in PySCF (40 atoms): 4,377 s on 32 vCPUs (Intel Xeon).", "search over the ions' shapes, conformers and spins, with the learned potential OrbMol-v2, 3 runs (13 to 40 atoms): 146 to 658 s each on 4 vCPUs (AMD EPYC).", "ωB97X-D3(BJ) relaxations of a cation, with its vibrations, and its single points in four functionals and with spin–orbit coupling, in PySCF (40 atoms): 4,749 s on 32 vCPUs (Intel Xeon).", "ωB97X-D3(BJ) relaxations of an anion, with its vibrations, and its single points in four functionals and with spin–orbit coupling, in PySCF (40 atoms): 8,076 s on 32 vCPUs (AMD EPYC).", "ωB97X-D3(BJ) relaxations of an anion, with its vibrations, and its single points in four functionals and with spin–orbit coupling, in PySCF (40 atoms): 4,825 s on 16 vCPUs (AMD EPYC).", "ωB97X-D3(BJ) relaxations of a neutral species, with its vibrations, and its single points in four functionals and with spin–orbit coupling, and its ions at that structure, its Hartree–Fock orbitals and its dipole in small fields, in PySCF (27 atoms): 2,893 s on 16 vCPUs (AMD EPYC).", "ωB97X-D3(BJ) relaxations of a cation, with its vibrations, and its single points in four functionals and with spin–orbit coupling, in PySCF (27 atoms): 1,810 s on 16 vCPUs (Intel Xeon).", "ωB97X-D3(BJ) relaxations of an anion, in PySCF (27 atoms): 6,810 s on 16 vCPUs (AMD EPYC).", "ωB97X-D3(BJ) relaxations of a neutral species, with its vibrations, and its single points in four functionals and with spin–orbit coupling, and its ions at that structure, its Hartree–Fock orbitals and its dipole in small fields, in PySCF (13 atoms): 669 s on 4 vCPUs (AMD EPYC).", "ωB97X-D3(BJ) relaxations of a cation, with its vibrations, and its single points in four functionals and with spin–orbit coupling, in PySCF (13 atoms): 481 s on 4 vCPUs (AMD EPYC).", "ωB97X-D3(BJ) relaxations of an anion, with its vibrations, and its single points in four functionals and with spin–orbit coupling, in PySCF (13 atoms): 534 s on 4 vCPUs (AMD EPYC)."]}